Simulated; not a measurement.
{"film": "amorphous InGaZnO₄ of low density (4.75 g/cm³)", "defect": "one added F", "series": "Added F atoms in amorphous InGaZnO₄ of low density (4.75 g/cm³), from site to site", "method": "Plane-wave PAW DFT in our DFT code, at the one k-point (¼, ¼, ¼) and at the film's own fixed lattice. r²SCAN found the structures, with the middle of a smooth cutoff at 330 eV in the searches and then at 540 eV. HSE06, DD-PBE0 and HISS are single points at those structures, at 510 eV. DD-PBE0 has 1/ε∞ = 0.337 of exact exchange, by the film's calculated ε∞, and HISS is a double range-separated hybrid. An even number of electrons was relaxed without spin, and then tested for a lower magnetic state in r²SCAN, but not in the hybrids. \"HSE06, relaxed\" is no single point, but has each structure converged again in HSE06. At each charge DFT relaxed starting structures about the site. Where a first round of those gave a form of the wanted sort, with an even number of electrons, a learned potential proposed more. The lowest form of that sort was taken, which needn't be the lowest in the cell. Where hops were searched, it then settled, step by step, into any lower minimum that it reaches with its charge kept, either over less than 0.2 eV or, if that minimum is no hop away, by a way no higher than its lowest hop. The film wasn't annealed about it. Only the ion F⁻ was searched, between the film's atoms or in the place of an O that it pushes out. The first starts lay within about 3.5 Å of the chosen O, and were followed wherever they relaxed to. A formation energy has the Fermi level at the same method's conduction edge, counts F from ½F₂ at rest, and has Kumagai and Oba's correction for a charge's images. The edges are from a 2×2×2 mesh through Γ. Electrons that spread over more than a quarter of the atoms are the band's, and give no value. Atoms' charges and spins, lengths and harmonic wavenumbers are r²SCAN's, the last with all but the defect's own atoms held. A free energy adds the ideal gases, those atoms' modes and an O₂'s spin states, less the chosen O's three modes for each O of the film that those atoms include or replace, and no other change in the film's vibrations or edges. To see whether the glass itself had relaxed, each of r²SCAN's forms was undone and relaxed, which can miss a gain. A form one hop away wasn't, and may include one. It's the end of a hop that was recorded, and others may end lower. In, Ga and Zn count as bonded to O, F or N within 2.65, 2.35 and 2.5 Å, and to Cl within 0.35 more. Two anions are bonded within 2.1 Å, or 2.3 with Cl. A metal's count of O leaves out an added O₂. Its bond to O is broken or made if it passes that length by 0.15 Å on both sides. Coordinates are in Å from the middle of the defect's anions, or from the O that has most of a lone hole, as are a form's distances to the chosen site and to other forms. The film's change leaves out any atom that is added or taken out, with its bonds.", "film's_making": "The film is modelled by 8 cubic, periodic and stoichiometric cells of 168 atoms, with no surface and no hydrogen of their own. A learned potential cooled each from a melt, at 10 K/ps from 1,900 to 700 K, in a swollen box that it then released, which left it less dense, with wider voids. r²SCAN relaxed the cells to zero pressure, though a cube keeps a shear stress of about 1 GPa, and aged them: it put a vacancy (neutral, and +2) or a proton at each O, or a hydride beside each metal atom, relaxed, undid that and relaxed again, and kept any form that was over 0.04 eV lower with no O–O or metal–metal bond. A wider search can still find lower ones. A sputtered or ALD film isn't made so, and its structure may differ.", "known_errors": "At 30 sites of ten such defects in three compositions, r²SCAN's search was repeated with up to twice the starts and other random shakes. Of their 55 forms, 51 kept their energy within 0.05 eV. The other four differed by 0.3 to 0.5 eV (20 to 35% of r²SCAN's mean gap), two each way, so a search can miss a lower form. In cells four times as large, relaxed again in r²SCAN at the lower cutoff and with no new search, 55 formation energies moved by 0.13 eV, and 39 levels by 0.12 (root mean squares; both about 9% of that gap). Those of charged added O, of two holes and of two trapped electrons moved by up to 0.5. At the same structures, 16 r²SCAN levels differed in VASP by 0.04 eV, and 47 formation energies by 0.08 (root mean squares; 3 and 6% of that gap).", "lab_check": "No energy or level of this defect in an amorphous film was compared with a measurement, so those and their trends with composition are unchecked. In crystals, the enthalpies of making ZnF₂ and GaF₃ from their metals' oxides and F₂, with O₂ given off, were compared with measured ones, at 298 K and with r²SCAN's harmonic modes. HSE06's were 2.5% off (0.05 eV for each F; a root mean square), within our bar of 0.2 eV, r²SCAN's and DD-PBE0's 3%, and HISS's 6%. HSE06's gap of amorphous InGaZnO₄ is 21% under measured ones, and DD-PBE0's and HISS's are 8 to 9% over.", "cell": {"atoms": "In24 Ga24 Zn24 O96", "side_Å": 13.65, "film's_density_g/cm³": 4.75}, "site": "cell 3, site 133, an O that was chosen at random, apart from its cell's others", "cell's_gap_eV": {"r²SCAN": 1.5, "HSE06": 2.6, "DD-PBE0": 4.14, "HISS": 3.46, "HSE06, relaxed": 2.64}, "calculated_static_permittivity_in_the_correction": 8.0, "charges": [{"charge": "−1", "starting_structures": "45", "it_is": "a fluoride ion", "its_anions": [{"atom": "F", "its_metals_(and_how_many_O_each_has)": "Ga at 2.06 Å (4 O), In at 2.18 Å (5 O)", "Bader_charge_e": -0.8}], "from_the_chosen_site_Å": 4.08, "film's_change": {"furthest_move": "O by 0.49 Å", "bonds_made": "1 Zn–O"}, "atoms_within_3.5_Å_xyz": "F 0.00 0.00 0.00; Ga 0.73 1.79 -0.70; In 0.48 -0.79 1.97; O 2.39 0.76 -0.77; O -0.07 2.65 0.75; O -0.44 1.71 -2.18; O 1.95 -1.86 0.81; In 2.27 -1.29 -1.22; O -1.31 -1.93 2.02; O 2.05 0.62 2.27; O -2.86 0.37 1.23; Zn -2.75 -1.47 0.78; O -0.33 0.88 3.16; O 0.86 -2.66 -2.03", "its_own_atoms'_wavenumbers_cm⁻¹": [340, 266, 197], "formation_energy_eV": {"r²SCAN": -3.38, "HSE06": -3.33, "DD-PBE0": -4.02, "HISS": -3.85, "HSE06, relaxed": -3.36}, "of_which_the_images'_correction_in_r²SCAN_eV": 0.17, "to_add_for_a_free_energy_eV": {"against": "1 bar of F₂", "100 °C": 0.32, "250 °C": 0.44}}], "note_on_the_runs": "A run of rough relaxations has up to four, with the time of all and the steps of the longest.", "run_times": ["rough r²SCAN relaxations of a search, in our DFT code, 13 runs (168 to 169 atoms): 131 to 1,609 s each on 4 vCPUs (AMD EPYC, Intel Xeon).", "relaxations with a learned potential, and not DFT (169 atoms): 7 s on one shared H100.", "r²SCAN relaxation and single point, in our DFT code, 2 runs (168 to 169 atoms): 201 to 251 s each on 8 vCPUs (AMD EPYC).", "single points in HSE06, DD-PBE0, HISS, with the search for lower states, in our DFT code (169 atoms): 45 s on one H100.", "HSE06 relaxation and single point, in our DFT code (169 atoms): 27 s on one H100.", "r²SCAN force constants by finite differences, in our DFT code, 2 runs (168 to 169 atoms): 239 to 478 s each on 8 vCPUs (AMD EPYC, Intel Xeon).", "the molecule F₂ in each method, with its modes, in our DFT code (2 atoms): 210 s on 8 vCPUs (Intel Xeon).", "rough r²SCAN relaxations of a search, in our DFT code (168 atoms): 65 s on 8 vCPUs (AMD EPYC).", "single points in HSE06, DD-PBE0, HISS, with the search for lower states, in our DFT code (168 atoms): 40 s on one H200.", "HSE06 relaxation and single point, in our DFT code (168 atoms): 25 s on one H200.", "single points in r²SCAN, HSE06, DD-PBE0, HISS, with the search for lower states, in our DFT code (168 atoms): 146 s on one H200.", "single points in HSE06, with the search for lower states, in our DFT code (168 atoms): 39 s on one H200."]}